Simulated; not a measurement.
{"formula": "Ag3In2Sn2", "space_group": "C2/m", "property": "electric field gradients and quadrupole couplings", "method": {"name": "r²SCAN", "program": "dft", "known_error": "In our tests on 74 crystals, 83 quadrupole couplings of various elements lay typically 10% from the measured ones, and within 25% four times in five, though small ones can be far off."}, "notes": ["The gradients are for atoms at rest. Vzz is the tensor's principal value of largest size. A coupling is the size of eQVzz/h, for the isotope's tabulated quadrupole moment Q (Stone, IAEA, INDC(NDS)-0833, 2021). A site's number counts its element's sites in the structure's order.", "Spin–orbit coupling is left out, which can move the gradients at and beside In and Sn. In our tests it moved some heavy elements' by next to nothing, and Bi's in Bi₂Se₃ by over half.", "The remaining notes are on the crystal's structure and ground state.", "r²SCAN puts grey tin, the reference for Sn, about 0.1 eV per atom too far below white tin, the metal (against the real difference in Mehl et al., arXiv:2010.07168). So a metal's formation energy can be about 0.1 eV too high for each Sn atom, as our fit to measured intermetallics also finds, with a wide scatter. That changes its energy above the hull only where elemental Sn is a competing phase."], "caution": "Some of these results are doubtful; see the notes after them.", "values": {"sites": {"Ag1": {"Vzz_1e21_V_per_m2": 3.67, "asymmetry": 0.55}, "Ag2": {"Vzz_1e21_V_per_m2": 4.38, "asymmetry": 0.27}, "In": {"Vzz_1e21_V_per_m2": -8.93, "asymmetry": 0.33, "Vzz_axis": "at 15° to its shortest bond (to Ag)", "isotope": "115In", "quadrupole_coupling_size_MHz": 167, "highest_NQR_line_MHz": 27.5}, "Sn": {"Vzz_1e21_V_per_m2": 7.39, "asymmetry": 0.24}}}, "structure": {"cell": {"a": 13.757, "b": 4.784, "c": 5.229, "beta": 109.19}, "sites": [["Ag", "2a", 0, 0, 0], ["Ag", "4i", 0.2649, 0, 0.3566], ["In", "4i", 0.1135, 0, 0.6239], ["Sn", "4i", 0.3738, 0, 0.9582]], "relaxed_in": "r²SCAN", "starting_structure": "a calculated one from the Alexandria database"}, "ground_state": {"method": "r²SCAN", "program": "dft", "energy_above_hull_meV_per_atom": 107, "magnetic_order": "none"}, "notes_on_the_results": {"notes": ["By Löwdin's projections, In's p orbital along the axis of Vzz holds 0.82 electrons, and the two across it 0.66 each on average. These counts move charge from anions to cations, so they compare only between sites with like neighbours, and to about 0.03 electron. In our tests an imbalance of under 0.2 electron followed the gradient poorly.", "At Ag1, Ag2 and Sn, a coarser mesh of k-points may change the gradient by up to a quarter, or by 0.04 × 10²¹ V/m² where it is small."]}, "run_times": {"this_property": ["r²SCAN single point with electric field gradients, 2 runs (7 atoms): 17 s (1,296 k-points) and 28 s (2,560 k-points) on 16 vCPUs (AMD EPYC).", "r²SCAN single point (7 atoms, 576 k-points): 12 s on 16 vCPUs (AMD EPYC).", "Together these used 15 vCPU-minutes."]}}